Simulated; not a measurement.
{"formula": "Zr5SnSb3", "space_group": "P6_3/mcm", "property": "plasma frequency and Fermi velocity", "method": {"name": "r²SCAN", "program": "The DFT code and BoltzTraP2 26.3.1", "known_error": "In our tests on 28 metals, its plasma frequencies missed the measured ones by 13% in the median and were mostly too high, most of all in the magnets Fe and FeSn, at 1.7 and 2.6 times the measured."}, "notes": ["BoltzTraP2 interpolated the bands from 768 irreducible k-points. The sums over the Fermi surface are at 300 K, without spin–orbit coupling. The plasma frequency is Drude's, unscreened. All electrons are taken to have one mean free path λ, which isn't calculated. Correlations that make electrons heavier are left out."], "structure": {"cell": {"a": 8.817, "c": 5.913}, "sites": [["Zr", "4d", "1/3", "2/3", 0], ["Zr", "6g", 0.2813, 0, 0.25], ["Sn", "2b", 0, 0, 0], ["Sb", "6g", 0.612, 0, 0.25]], "relaxed_in": "r²SCAN", "starting_structure": "a calculated one from the Open Quantum Materials Database"}, "values": {"plasma_frequency_eV": 2.89, "rms_fermi_velocity_1e5_m_per_s": 3.29, "resistivity_times_mean_free_path_1e-16_ohm_m2": 21.8, "lowest_plasma_frequency_eV": 2.66, "highest_plasma_frequency_eV": 3.31, "resistivity_times_mean_free_path_along_best_axis_1e-16_ohm_m2": 19.2, "resistivity_times_mean_free_path_along_worst_axis_1e-16_ohm_m2": 23.3}, "ground_state": {"method": "r²SCAN", "program": "dft", "energy_above_hull_meV_per_atom": 33, "magnetic_order": "none"}, "notes_on_the_results": {"notes": ["The plasma frequency is 2.66 eV in the ab plane and 3.31 along c, with a root mean square of 2.89. On their own k-mesh, these sums have 0.65 states per eV and atom at the Fermi level.", "The resistivity times λ is 23.3 × 10⁻¹⁶ Ω m² in the ab plane and 19.2 along c, with a harmonic mean of 21.8."]}, "run_times": {"this_property": ["r²SCAN single point with band energies, 9 runs (18 atoms, 175 k-points): from 13 s (bands at 30 k-points) to 71 s (bands at 768 k-points) on 16 vCPUs (AMD EPYC), summing to 5.7 min.", "BoltzTraP2, band interpolation and Boltzmann transport, 5 runs (18 atoms): from 2 s (8 bands, 60 irreducible k-points) to 7 s (9 bands, 768 irreducible k-points) on 4 vCPUs (Intel Xeon), summing to 21 s.", "Together these used 92 vCPU-minutes."]}}